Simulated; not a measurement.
{"material": "amorphous Si₄₉C₄₀N₁₁ at 2.613 g/cm³", "nominal_atomic_percent": {"C": 40.0, "N": 11.0, "Si": 49.0}, "how_its_cells_were_made": "Learned potentials (NEPs) cooled 6 melts of about 100 atoms (starting temperature 3500 to 4500 K) at 8.9 to 120 K/ps, at the stated density. Of several coolings of each, the amorphous one of lowest energy was annealed by the learned potential PET-MAD. The amorphous ones were 6 from the NEP fitted to PBEsol. VASP, in r²SCAN+rVV10 without spin, then relaxed each glass's atoms at 0 K. Springs hindered gas molecules from forming while it was hot. The density is an input. So fast a quench leaves far more dangling bonds than a real film has, and the composition may really crystallise or unmix.", "cells": 6, "density": {"method": "It's an input.", "g_per_cm3": 2.61}, "pressure": {"method": "The static pressure at that density, in r²SCAN+rVV10 by our DFT code.", "known_error": "It was within 1.5 GPa of VASP's in 19 films. It depends on the quench, and isn't a prediction of a deposited film's stress.", "caution": "Some of these results are doubtful; see the notes after them.", "gpa": -12.5, "notes_on_the_results": {"caution": ["At this density the quenched network is strongly stretched, so the values below aren't those of a film that is free of stress."]}}, "thermal_conductivity": {"method": "Calculated by the harmonic theory of Allen and Feldman, in r²SCAN+rVV10 without spin, by our plane-wave PAW DFT code. That relaxed each cell's atoms again at its volume, to 0.003 eV/Å, and found its force constants by perturbation theory, at 500 eV and the k-point (¼, ¼, ¼). They were interpolated to 4×4×4 wavevectors, with the long-ranged forces of the Born charges. Those forces are left out in cells 1, 2, 4 and 6, where the filled and empty levels at that k-point, which may be a defect's, lie within 0.5 eV, and the levels there are smeared by 0.05 eV. A mode's diffusivity sums its couplings to the others by the heat flux, and we gave that sum's delta function a Gaussian's standard deviation of 1.6 to 1.7 meV, which is four spacings of the lower half of the modes. The modes have Bose–Einstein statistics, and the structure is frozen at every temperature. Anharmonicity, the long free paths of sound waves, any electrons' heat and a film's interfaces are left out.", "known_error": "It failed its check, and can read far too low. For 17 films of silicon nitride, silicon and carbon at room temperature, it gave a median 0.7 of the measured value, and 0.4 to 1.0 for eight in ten. It told them apart no better than one constant does. Hydrogenated silicon came out at a third of the measured value, and a bulk diamond-like carbon at under a tenth. Three carbon films read 0.8 to 1.5 at room temperature, and 0.4 to 0.9 at 100 K.", "numerical_tests": "In tests on ten networks' cells, more k-points moved the value at 300 K by 1% or less, and the Born charges' forces by up to 3%. Twice the atoms raised silicon's by 11%. VASP's force constants, with our own sum, agreed within about 1% in one cell.", "cautions": ["Some of these results are doubtful; see the notes after them."], "at_300_k_w_per_m_k": 1.27, "its_standard_error_over_the_cells": 0.03, "by_cell_at_300_k_w_per_m_k": {"1": 1.18, "2": 1.24, "3": 1.39, "4": 1.23, "5": 1.36, "6": 1.23}, "thermal_diffusivity_at_300_k_mm2_per_s": 0.637, "by_temperature_w_per_m_k": {"100 K": 0.518, "150 K": 0.813, "200 K": 1.02, "250 K": 1.17, "300 K": 1.27, "400 K": 1.4, "500 K": 1.47, "600 K": 1.51}, "notes_on_the_results": {"cautions": ["In cells 2, 3, 4, 5 and 6, halving or doubling the Gaussian changes the value at 300 K by 11 to 16%.", "In every cell, halving or doubling the Gaussian changes the value at 100 K by 19 to 33%."]}}, "minimum_thermal_conductivity": {"method": "Cahill and Pohl's formula, for comparison, with the speeds of sound from Voigt's averages of VASP's r²SCAN+rVV10 elastic constants. For those a learned potential proposed how the ions follow a strain.", "known_error": "For 17 films, the value at 300 K was a median 0.75 of the measured one, and 0.55 to 1.5 for eight in ten. It told them apart no better than one constant does.", "longitudinal_and_transverse_speeds_km_per_s": [9.82, 6.34], "at_300_k_w_per_m_k": 1.5, "at_high_temperature_w_per_m_k": 2.3}, "thermodynamics": {"method": "Our harmonic sums over the same r²SCAN+rVV10 modes of our DFT code, at constant volume.", "known_error": "They weren't checked against measurements. They leave out anharmonicity, expansion, the glass transition and the configurational entropy.", "heat_capacity_j_per_g_k": {"100 K": 0.171, "150 K": 0.347, "200 K": 0.513, "250 K": 0.652, "300 K": 0.763, "400 K": 0.918, "500 K": 1.01, "600 K": 1.07}, "vibrational_entropy_at_300_k_j_per_k_and_mole_of_atoms": 11.1, "zero_point_energy_mev_per_atom": 96.7}, "vibrations": {"method": "Our sums over the same harmonic r²SCAN+rVV10 modes and Allen–Feldman diffusivities of our DFT code, with the cells pooled. A participation ratio is 1 where all atoms share a mode's energy equally.", "known_error": "They weren't checked against measurements. In four cells of various glasses, VASP's wavenumbers agreed within about 5 cm⁻¹ (root mean square). So small a cell describes the lowest band poorly, and overstates a localised mode's participation ratio.", "columns": ["per cent of the modes", "their mean diffusivity in mm²/s", "per cent of the conductivity at 300 K", "their mean participation ratio at Γ", "per cent of the infrared intensity at Γ, by the Born charges of cells 3 and 5"], "by_wavenumber_per_cm": {"0 to 100": [0.7, 4.219, 7.2, 0.04, 0.2], "100 to 200": [5.7, 1.714, 23.9, 0.41, 0.4], "200 to 300": [14.3, 0.778, 25.2, 0.43, 1.0], "300 to 400": [16.6, 0.648, 21.9, 0.43, 2.1], "400 to 500": [12.4, 0.511, 11.2, 0.43, 5.1], "500 to 600": [12.3, 0.284, 5.2, 0.36, 11.3], "600 to 700": [12.2, 0.17, 2.5, 0.25, 30.4], "700 to 800": [11.9, 0.157, 1.8, 0.2, 30.8], "800 to 900": [8.6, 0.136, 0.9, 0.15, 12.3], "900 to 1000": [3.8, 0.064, 0.1, 0.07, 4.2], "1000 to 1100": [0.9, 0.022, 0.0, 0.03, 1.4], "1100 to 1200": [0.3, 0.005, 0.0, 0.02, 1.0], "1200 to 1300": [0.1, 0.0, 0.0, 0.01, 0.0], "1300 to 1400": [0.1, 0.0, 0.0, 0.02, 0.0], "1400 to 1500": [0.1, 0.0, 0.0, 0.02, 0.0]}}, "run_times": ["r²SCAN+rVV10 relaxation, perturbation theory and Allen–Feldman sums in our DFT code, 4 runs (97 to 103 atoms): 490 to 528 s each on 16 vCPUs (AMD EPYC).", "r²SCAN+rVV10 relaxation, perturbation theory with a field and Allen–Feldman sums in our DFT code, 2 runs (97 atoms): 617 to 619 s each on 16 vCPUs (AMD EPYC)."]}